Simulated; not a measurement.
{"formula": "Rh6PdPt", "space_group": "C2/m", "property": "orbital make-up of the electronic states", "method": {"name": "r²SCAN, with Löwdin's projections of the states", "program": "our DFT code", "known_error": "In our tests on 61 crystals, our DFT code and VASP agreed within 0.05 eV on a centre and 1 point on a share nine times in ten, but another choice of orbitals often changes a share by 10 to 60% of itself, and typically moves a centre by 0.1 eV, or by 0.3 for an early metal's d and 0.7 for a metal's p."}, "notes": ["Our DFT code projects the states on free atoms' orbitals, made orthogonal by Löwdin's method, and our own script averages over energy, so counts and shares are approximate.", "A shell's centre is the mean energy of the middle 80% of its filled states, over all its element's atoms, and its marks are the means around their 10% and 90% points. Its count includes its share of the bonds, so a formally empty shell has one too.", "Energies are from the Fermi level, and states are counted down to −12 eV. A shell may have gaps between its marks, so its centre is a mean and needn't be a level. Weight in a distant band can pull a mark far out, and the centre too.", "Densities of states are of both spins, and are converged to about 5%, except beside narrow peaks and in dips. Those at the Fermi level are averaged over about 0.1 eV, so beside a steep edge they take in its tail.", "The rest of the states lies in shells that aren't named, such as most elements' outer s, or in no orbital, as between the atoms. Most metals' empty p shells aren't projected on, so their neighbours' counts and shares take in part of that weight.", "These states are calculated without spin–orbit coupling, which would split Pt 5d."], "values": {"filled_shells": {"Rh 4d": {"electrons_per_atom": 8.2, "centre_eV": -2.95, "lower_mark_eV": -5.5, "upper_mark_eV": -0.6}, "Pd 4d": {"electrons_per_atom": 9.1, "centre_eV": -3.49, "lower_mark_eV": -5.5, "upper_mark_eV": -1.0}, "Pt 5d": {"electrons_per_atom": 8.8, "centre_eV": -4.1, "lower_mark_eV": -6.0, "upper_mark_eV": -1.1}}, "states_at_the_fermi_level_per_eV_per_atom": 1.38, "mean_states_per_eV_per_atom_in_ranges_from_the_fermi_level": {"−1.5 to 0 eV": 1.29, "−0.3 to 0 eV": 1.29, "0 to 0.3 eV": 1.63, "0 to 1.5 eV": 0.93}, "shares_at_the_fermi_level_percent": {"Rh 4d": 77, "Pt 5d": 10, "Pd 4d": 10, "the rest": 4}, "states_at_the_fermi_level_per_eV_per_atom_of_its_element": {"Rh 4d": 1.41, "Pd 4d": 1.05, "Pt 5d": 1.07}}, "structure": {"cell": {"a": 8.572, "b": 3.826, "c": 7.66, "beta": 116.55}, "sites": [["Rh", "4i", 0.2491, 0, 0.3742], ["Rh", "4i", 0.2504, 0, 0.8757], ["Rh", "4i", 0.499, 0, 0.2517], ["Pd", "2a", 0, 0, 0], ["Pt", "2c", 0, 0, 0.5]], "relaxed_in": "r²SCAN", "starting_structure": "a calculated one from the Alexandria database"}, "ground_state": {"method": "r²SCAN", "program": "our DFT code", "energy_above_hull_meV_per_atom": 39, "magnetic_order": "none"}, "notes_on_the_results": {"notes": ["Within 1.5 eV of the Fermi level the density of states, per eV and atom and averaged over about 0.1 eV, is highest (1.94) at +0.35 eV. Within 1.5 eV of the Fermi level it is lowest (0.23) at the upper end of that range."]}, "run_times": {"this_property": ["Our DFT code, r²SCAN single point with density of states (8 atoms, 11×11×11 k-mesh, 20×20×20 k-mesh for the density of states): 85 s on 16 vCPUs (AMD EPYC)."]}}